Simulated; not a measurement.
{"formula": "CuPtF6", "space_group": "P-1", "property": "dielectric response", "method": {"name": "r²SCAN finite displacements for the vibrations and the Born charges, by forces and Berry phases, and HSE06 perturbation theory for the electronic permittivity, at 0 K, in its magnetic order", "program": "dft", "known_error": "In our tests of this method on magnetic insulators in which HSE06 gave a value, most of them with a U, the electronic permittivity was typically 5% from the measured one (12 crystals, whose mean errors reached 10%), and the static one typically 7% (15, many measured at room temperature, whose mean errors reached 21%)."}, "notes": ["Perturbation theory here doesn't take r²SCAN with spin, so the electronic permittivity is HSE06's, on the same structure.", "The indices and the reflectance, at normal incidence, hold well below the gap and above the vibrations, and the polarisability is by Clausius and Mossotti's relation. A single permittivity is a mean over directions, and the single index and the reflectance follow from the mean electronic permittivity. The principal indices are listed lowest first, and the birefringence is their spread.", "Tensors have x along a and y in the plane of a and b, and a Born tensor is that of the atom at its site's listed position, with a row for each direction of the field. An element's sites are numbered in the structure's order.", "The listed frequencies are harmonic, at Γ and transverse, with each degenerate set given once. Stability away from Γ wasn't calculated.", "The values leave out spin–orbit coupling.", "The remaining notes are on the crystal's structure and ground state.", "r²SCAN can choose the wrong magnetic order, or give one to a crystal that really has none."], "caution": "Some of these results are doubtful; see the notes after them.", "values": {"static_permittivity": 4.99, "electronic_permittivity": 2.94, "ionic_permittivity": 2.05, "refractive_index": 1.71, "principal_refractive_indices": [1.697, 1.701, 1.743], "birefringence": 0.046, "reflectance_below_the_gap": 0.069, "electronic_polarisability_Å3_per_formula_unit": 9.08, "static_permittivity_tensor": [[4.73, 0.04, 0.03], [0.04, 4.82, -0.01], [0.03, -0.01, 5.42]], "electronic_permittivity_tensor": [[2.88, 0, 0], [0, 2.89, -0.01], [0, -0.01, 3.04]], "born_charges_e": [{"site": "Cu1", "mean": 2.51, "tensor": [[2.48, 0.02, 0.18], [0.57, 2.28, -0.11], [0.07, -0.37, 2.79]]}, {"site": "Cu2", "mean": 2.55, "tensor": [[2.34, -0.52, -0.14], [0.01, 2.48, 0.16], [0.07, 0.38, 2.81]]}, {"site": "Pt", "mean": 3.13, "tensor": [[3.08, 0.72, 0], [-0.72, 3.13, -0.03], [0.01, 0.01, 3.17]]}, {"site": "F1", "mean": -1.0, "tensor": [[-0.48, 0.21, -0.13], [0.29, -1.46, 0.91], [-0.2, 0.85, -1.07]]}, {"site": "F2", "mean": -1.05, "tensor": [[-1.47, 0.37, 0.92], [0.4, -0.54, -0.4], [0.91, -0.32, -1.15]]}, {"site": "F3", "mean": -0.89, "tensor": [[-0.8, -0.54, -0.54], [-0.39, -0.96, -0.48], [-0.44, -0.59, -0.93]]}, {"site": "F4", "mean": -1.0, "tensor": [[-1.02, -0.62, -0.73], [-0.51, -0.89, -0.54], [-0.64, -0.67, -1.09]]}, {"site": "F5", "mean": -0.82, "tensor": [[-1.22, -0.02, 0.56], [0.23, -0.41, -0.18], [0.68, 0.06, -0.83]]}, {"site": "F6", "mean": -0.89, "tensor": [[-0.5, 0.14, -0.11], [0.4, -1.25, 0.68], [-0.4, 0.67, -0.91]]}], "infrared_active_frequencies_cm-1": [107, 112, 146, 156, 164, 190, 200, 202, 205, 221, 222, 249, 268, 292, 301, 364, 381, 394, 558, 560, 563, 581, 592, 596], "permittivity_that_each_adds": [0.06, 0.01, 0.11, 0.08, 0.08, 0.15, 0.23, 0.29, 0.01, 0.01, 0.0, 0.01, 0.01, 0.01, 0.01, 0.05, 0.03, 0.03, 0.27, 0.3, 0.25, 0.01, 0.01, 0.02], "other_optical_frequencies_cm-1": [33, 82, 121, 135, 145, 215, 224, 236, 242, 250, 251, 264, 299, 330, 337, 489, 543, 548, 571, 592, 627], "highest_polar_longitudinal_frequency_cm-1": 650}, "structure": {"cell": {"a": 4.939, "b": 4.906, "c": 9.615, "alpha": 75.77, "beta": 75.9, "gamma": 60.15}, "sites": [["Cu", "1a", 0, 0, 0], ["Cu", "1h", 0.5, 0.5, 0.5], ["Pt", "2i", 0.2173, 0.2725, 0.2502], ["F", "2i", 0.053, 0.357, 0.8754], ["F", "2i", 0.1521, 0.7593, 0.6253], ["F", "2i", 0.1944, 0.5432, 0.3732], ["F", "2i", 0.2517, -0.0118, 0.1264], ["F", "2i", 0.4204, 0.7032, 0.8703], ["F", "2i", 0.4905, 0.9057, 0.3727]], "relaxed_in": "r²SCAN", "starting_structure": "a measured one from the Crystallography Open Database"}, "ground_state": {"method": "r²SCAN", "program": "dft", "energy_above_hull_meV_per_atom": 0, "magnetic_order": "ferromagnetic", "kind_of_order_is_decided_in_this_method": false}, "notes_on_the_results": {"notes": ["Of the 2.05 that the ions add to the mean permittivity, 0.30 comes from the vibration at 560 cm⁻¹ (kinetic energy 86% F and 11% Pt), 0.29 from that at 202 cm⁻¹ (57% Cu and 37% F) and 0.27 from that at 558 cm⁻¹ (86% F and 13% Pt). The lowest vibration that adds 0.1 or more is at 146 cm⁻¹ (52% Cu and 47% F), and adds 0.11. The polar vibrations' mean frequency, weighted by what each adds and taken over inverse squares, is 245 cm⁻¹. That leaves out those under 146 cm⁻¹, which together add only 0.07.", "The lowest optical vibration's kinetic energy is 64% Pt and 36% F, and the highest one's 86% F and 14% Pt.", "Where the gap without exact exchange is narrow or closed, as it is here, HSE06's electronic permittivity can be far off.", "The structure's symmetry forbids piezoelectricity.", "For comparison, the crystal was relaxed again and calculated wholly in PBEsol, with a U of 7 eV on Cu. Its volume there is 0.9% larger. That gives a mean electronic permittivity of 3.62 and a static one of 5.92, with the lowest vibration at 35 cm⁻¹. That relaxation, and any run in PBEsol with phonons or Berry phases, count in this record's times, but not in its values.", "The remaining notes are on the crystal's structure and ground state.", "The magnetic order is undecided, since the lowest states are too close to rank with confidence.", "Without a U, the gap in r²SCAN of a compound with moments on an open d shell can be several times too narrow."]}, "run_times": {"this_property": ["r²SCAN finite-difference Γ-point phonons with their ground state (16 atoms, 140 k-points, spin-polarised): 29 min on 16 vCPUs (AMD EPYC).", "r²SCAN single point with Berry-phase polarisation, 49 runs (16 atoms, 256 k-points, spin-polarised): 95 s to 3.2 min each on 16 vCPUs, summing to 2.0 h.", "HSE06 single point (16 atoms, 60 k-points, spin-polarised): 60 s on 16 vCPUs (AMD EPYC).", "HSE06 DFPT permittivity and Born charges with their ground state (16 atoms, 60 k-points, spin-polarised): 18 min on 32 vCPUs (AMD EPYC).", "PBEsol+U single point, 4 runs (16 atoms, spin-polarised): from 10 s (32 k-points, light settings) to 20 s (60 k-points) on 4 vCPUs (AMD EPYC), summing to 58 s.", "PBEsol+U single point (16 atoms, 224 k-points, spin-polarised): 27 s on 16 vCPUs (AMD EPYC).", "PBEsol+U search for the lowest filling of the orbitals, 2 runs (16 atoms, 18 k-points, spin-polarised, light settings): 10 to 37 s each on 4 vCPUs (AMD EPYC).", "PBEsol+U relaxation (16 atoms, 60 k-points, spin-polarised, 11 steps): 26 s on 16 vCPUs (AMD EPYC).", "PBEsol+U single point with band energies, 3 runs (16 atoms, 224 k-points, spin-polarised): from 18 s (bands at 30 k-points) to 31 s (bands at 213 k-points) on 16 vCPUs (AMD EPYC), summing to 73 s.", "PBEsol+U DFPT Γ-point phonons, permittivity and Born charges with their ground state (16 atoms, 140 k-points, 320-point k-mesh for the field's response in a reduced basis, spin-polarised): 42 min on 16 vCPUs (AMD EPYC).", "Together these used 61 vCPU-hours."]}}